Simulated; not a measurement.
{"formula": "Sr2AgAuSb2", "space_group": "P-6m2", "property": "Mössbauer parameters", "of": {"nucleus": "121Sb"}, "method": {"name": "r²SCAN+rVV10", "program": "dft", "known_error": "In our tests its isomer shifts missed 16 measured ones by 0.5 mm/s on average, and its quadrupole couplings missed 83 measured ones of various elements, three of them Sb's, by 10% in the median."}, "notes": ["The parameters are for atoms at rest. Velocities are for the γ ray of 37.13 keV. The coupling is eQVzz, for the ground level's tabulated quadrupole moment Q of −543 mb (Stone, IAEA, INDC(NDS)-0833, 2021). A site's number counts its element's sites in the structure's order.", "The isomer shift is against InSb, from the density at the nucleus by a straight line that is fitted to the measured shifts of 16 sites. In our tests that line put InSb itself at +0.47 mm/s, and not at zero. How well it ranks similar crystals hasn't been tested.", "Spin–orbit coupling is left out, which can move the gradients at and beside Au and Sb. In our tests it moved some heavy elements' by next to nothing, and Bi's in Bi₂Se₃ by over half."], "structure": {"cell": {"a": 4.728, "c": 8.628}, "sites": [["Sr", "2g", 0, 0, 0.251], ["Ag", "1c", "1/3", "2/3", 0], ["Au", "1f", "2/3", "1/3", 0.5], ["Sb", "1d", "1/3", "2/3", 0.5], ["Sb", "1e", "2/3", "1/3", 0]], "relaxed_in": "r²SCAN+rVV10", "starting_structure": "a calculated one from the Open Quantum Materials Database"}, "values": {"sites": {"Sb1": {"isomer_shift_mm_per_s": 1.34, "quadrupole_coupling_mm_per_s": 10.24, "Vzz_1e21_V_per_m2": -23.4, "asymmetry": 0, "Vzz_axis": "along c"}, "Sb2": {"isomer_shift_mm_per_s": 1.72, "quadrupole_coupling_mm_per_s": 5.23, "Vzz_1e21_V_per_m2": -11.9, "asymmetry": 0, "Vzz_axis": "along c"}}, "mean_isomer_shift_mm_per_s": 1.53}, "ground_state": {"method": "r²SCAN+rVV10", "program": "dft", "energy_above_hull_meV_per_atom": 1, "magnetic_order": "none"}, "notes_on_the_results": {"notes": ["By Löwdin's projections, Sb1's valence shell holds 1.53 s and 3.94 p electrons, of which the p orbital along the axis of Vzz holds 1.47 electrons, and the two across it 1.23 each on average; Sb2's valence shell holds 1.51 s and 4.10 p electrons, of which the p orbital along the axis of Vzz holds 1.46 electrons, and the two across it 1.32 each on average. These counts move charge from anions to cations, so they compare only between sites with like neighbours, and to about 0.03 electron. In our tests such counts followed large changes of a gradient, but not always those of about 10%. In a few test crystals an s electron was worth about −19 mm/s of shift, and a p electron +1."]}, "run_times": {"this_property": ["r²SCAN+rVV10 single point with electric field gradients (6 atoms, 2,890 k-points): 15 s on 16 vCPUs (AMD EPYC).", "r²SCAN+rVV10 single point with electric field gradients (6 atoms, 1,568 k-points): 31 s on 4 vCPUs (AMD EPYC).", "r²SCAN+rVV10 single point (6 atoms, 726 k-points): 25 s on 4 vCPUs (AMD EPYC).", "Together these used 7.7 vCPU-minutes."]}}